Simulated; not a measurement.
{"formula": "La4NiCo3O12", "space_group": "P-1", "property": "band gap and magnetic moments under pressure", "method": {"name": "r²SCAN+U (U = 2.4 eV on Ni and 2.3 eV on Co), from cells of slightly less and more volume with the shape and atoms relaxed, at 0 K", "program": "dft", "known_error": "In our tests of r²SCAN on nine mostly stiff crystals without moments, the gap's dE/d ln V was on average 1.0 eV from the measured one and its dE/dP 7 meV per GPa, though a soft crystal's error per GPa can be many times that, and those tests say nothing of a magnet's slopes."}, "notes": ["The remaining notes are on the crystal's structure and ground state.", "In our tests on oxides, the gap in r²SCAN with a U missed measured ones by 0.5 eV on average, and was about as often too wide as too narrow.", "r²SCAN+U can choose the wrong magnetic order, or give one to a crystal that really has none."], "caution": "Some of these results are doubtful; see the notes after them.", "values": {"gap_slope_with_pressure_meV_per_GPa": null, "gap_slope_with_log_volume_eV": null, "least_direct_gap_slope_with_log_volume_eV": null, "log_moment_slope_with_log_volume": 0.74, "hydrostatic_bulk_modulus_GPa": 164}, "structure": {"cell": {"a": 5.421, "b": 5.471, "c": 7.757, "alpha": 89.96, "beta": 90.13, "gamma": 90.68}, "sites": [["La", "2i", 0.0172, 0.5003, 0.249], ["La", "2i", 0.4788, 0.9928, 0.7513], ["Ni", "1a", 0, 0, 0], ["Co", "1b", 0, 0, 0.5], ["Co", "1e", 0.5, 0.5, 0], ["Co", "1h", 0.5, 0.5, 0.5], ["O", "2i", 0.0058, 0.0637, 0.744], ["O", "2i", 0.2215, 0.7318, 0.5363], ["O", "2i", 0.2376, 0.7204, 0.9659], ["O", "2i", 0.2765, 0.2294, 0.4677], ["O", "2i", 0.277, 0.2402, 0.0364], ["O", "2i", 0.4946, 0.5662, 0.2435]], "relaxed_in": "r²SCAN+U (U = 2.4 eV on Ni and 2.3 eV on Co)", "starting_structure": "a guess, made by putting other elements into another crystal's structure, and relaxing or resizing it with learned potentials"}, "ground_state": {"method": "r²SCAN+U", "program": "dft", "energy_above_hull_meV_per_atom": 2, "band_gap_eV": 0.9, "magnetic_order": "ferromagnetic", "kind_of_order_is_decided_in_this_method": false}, "notes_on_the_results": {"notes": ["With 2% less and more volume (steps of 0.02 in ln V), and the shape and atoms relaxed, in the same magnetic order, the pressure changes by +3.44 and −3.14 GPa, which is a bulk modulus of 164 GPa. Each 1% of volume changes a by 0.43%, b by 0.23% and c by 0.34%, and the angles too.", "The r²SCAN+U gap changes by −10 meV when squeezed and by −8 meV when stretched. Those make no single slope, as the bottom of the conduction bands moves to another k-point when squeezed. The squeezed side alone gives a dE/d ln V of 0.48 eV and the stretched side −0.41, and neither counts as a result.", "The least direct gap is given no slope, since the cell folds the bands of a smaller one.", "The integral of the spin density's size, which is 0.41 μB per atom, changes by −1.55% when squeezed and by +1.43% when stretched, so d ln m/d ln V is 0.74. The net moment doesn't change."]}, "run_times": {"this_property": ["r²SCAN+U relaxation in a fixed cell, 11 runs (20 atoms, 180 k-points, spin-polarised): from 98 s (3 steps) to 2.7 min (5 steps) on 16 vCPUs (AMD EPYC), summing to 23 min.", "r²SCAN+U single point with band energies, 3 runs (20 atoms, 180 k-points, spin-polarised): from 51 s (bands at 101 k-points) to 55 s (bands at 95 k-points) on 16 vCPUs (AMD EPYC), summing to 2.6 min.", "Together these used 6.8 vCPU-hours."]}}